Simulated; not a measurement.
{"material": "amorphous SiO₂/largely crystalline HfO₂ with an oxide layer of 75% Ga and 25% Y", "family": "dipole layers between amorphous silica and largely crystalline hafnia", "design": {"dopant": "Ga", "codopant": "Y", "share": 25}, "added_cations_1e14_per_cm2": {"Ga": 5.44, "Y": 1.81}, "method": "Learned potentials made this structure. NEP89 quenched the two films, and PET-MAD relaxed them, and then, with every mass set to 25 u, melted the middle of the stack at 5000 K, held it at 3200 K for 4.5 ps, cooled it to 1400 K in 9 ps and then to 100 K, and relaxed it. r²SCAN at 500 eV (PAW, Γ point, dipole correction) then relaxed it for up to 12 steps, towards 0.12 eV/Å. Atoms tagged 0 stayed where the potentials put them, and those tagged 2 moved as one body. The undoped stacks' and crystalline oxides' values were calculated beforehand in the DFT code, with the same PAW files. A threshold shift is the vacuum step of a blank, which is the same stack with a layer of HfO₂, less this stack's.", "check_against_measurements": "This method missed its check: for six elements, differences between mean shifts were 0.32 V off, where 0.25 was allowed and predicting no change gives 0.44. That supports a large change's direction, and not its size. The other quantities are unchecked. No measured shift was compared for Ga. Measured with Y alone, in other stacks: −0.14 V for 0.1 nm of its oxide, and −0.22 V for 0.7 nm (Zheng et al., IEEE Transactions on Electron Devices, 2022).", "limits": "There is no silicon channel, gate metal or fixed charge, and the layer was put at the interface by hand. The potentials have no explicit long-range electrostatics. PET-MAD's energies favour large dipoles more than r²SCAN's do, so it probably exaggerates differences between layers. The slab's free faces can set its gap. The melt's height is fixed by an assumed volume for each oxide, which the added thickness mostly repeats.", "note": "This is one small glass. Its step scatters from glass to glass by 0.6 to 1.2 V, depending on the layer, so only the mean of many is a prediction. A state's shares are as the DFT code divides it among the atoms, and another division would give other shares.", "zero_of_the_shifts": "The blank only adds HfO₂ to HfO₂, which should shift nothing, yet its vacuum step lies 0.26 ± 0.05 V from that of the stack with no layer, for an unknown cause. So the zero of these shifts is unsure by about that much, and those from the blank were mostly more negative than the measured ones. This layer's mean shift is negative from the blank and positive from the stack with no layer, so the calculation doesn't show which way it moves a threshold.", "threshold_shift_of_all_cells_V": {"mean": -0.03, "standard_error": 0.063, "cells": 128, "mean_from_the_stack_with_no_layer": 0.234}, "r2SCAN": {"vacuum_step_hafnia_less_silica_eV": -1.508, "slab_gap_eV": 4.232, "highest_filled_state_shares": {"O": 0.94, "Si": 0.0, "Hf": 0.03, "Ga": 0.02, "Y": 0.0}, "lowest_empty_state_shares": {"O": 0.52, "Si": 0.01, "Hf": 0.31, "Ga": 0.14, "Y": 0.01}, "threshold_shift_V": -0.321, "largest_force_left_eV_per_angstrom": 0.062, "dopants": {"Ga": {"effective_coordination_number": 4.49, "oxygen_bond_angstrom": 1.888, "share_of_its_oxygens_on_Si": 0.17, "share_of_its_oxygens_on_Hf": 0.74}, "Y": {"effective_coordination_number": 5.66, "oxygen_bond_angstrom": 2.324, "share_of_its_oxygens_on_Si": 0.31, "share_of_its_oxygens_on_Hf": 0.54}}, "Si_O_Si_bridges": 45, "oxygens_on_one_Si": 6, "O_O_bonds": 0}, "structure_from_the_learned_potentials": {"cell_angstrom": [10.5, 10.5, 29.0], "elements": "O O Si O O Si O O O O Si Si O Si O O Si Si Si O Si O O O Si Si O O O O Si Si O O O O Si O O O O O Si O Si Si O Si O O O O Si O O O O O O O O Si O Si Si Si O O Si O O O O O Hf O O O O O O Hf Hf Hf Hf O Hf Hf O O O O O O O Hf O Hf O O O O O O Hf O Hf Hf O O Hf O Hf O O O O O Hf Hf Hf O O Hf O O O Hf O O O Hf Hf O O Hf O O O O Hf Hf O O O Ga O O O Ga O O O Ga O Ga O Y Ga Ga Y O O O", "tags": "10011100110111100111001010010100011010000001010000110001011001111111010121122121211112211111222221211221122211222122111111112222111221221211222211111111111111111111", "positions_angstrom": [[9.811, 5.14, 11.677], [4.109, 6.675, 7.627], [1.584, 4.051, 8.15], [9.238, 9.942, 12.322], [7.226, 5.785, 11.261], [1.962, 3.109, 10.94], [2.352, 7.379, 5.874], [8.678, 5.124, 7.767], [2.947, 1.995, 10.283], [8.781, 3.472, 9.856], [1.629, 8.667, 6.594], [8.488, 5.95, 12.249], [0.544, 8.024, 13.294], [1.766, 8.594, 9.8], [6.524, 9.659, 12.494], [1.655, 8.47, 8.221], [7.398, 9.168, 8.683], [3.656, 6.951, 11.434], [7.762, 10.215, 11.621], [2.435, 3.544, 12.439], [3.836, 0.393, 6.452], [2.869, 3.189, 7.682], [3.969, 4.072, 17.799], [0.127, 3.354, 7.986], [1.789, 7.124, 13.831], [7.943, 5.652, 6.403], [7.91, 9.407, 5.583], [0.407, 8.553, 10.696], [6.96, 10.434, 7.763], [2.722, 7.354, 10.189], [5.672, 6.67, 8.047], [6.789, 10.482, 6.142], [5.194, 10.15, 5.902], [2.403, 10.047, 10.014], [2.556, 8.078, 14.924], [5.534, 3.272, 6.808], [10.069, 8.529, 12.082], [0.074, 8.82, 6.106], [6.182, 8.06, 8.743], [6.534, 6.389, 6.716], [7.602, 4.289, 5.531], [2.514, 9.981, 6.2], [3.943, 3.288, 6.453], [4.546, 8.214, 11.819], [9.007, 8.393, 6.309], [4.912, 9.764, 12.137], [3.984, 0.674, 8.057], [2.973, 6.073, 6.621], [8.116, 2.613, 7.434], [3.692, 1.853, 5.698], [0.388, 2.663, 11.201], [1.821, 4.254, 9.774], [9.042, 3.619, 8.282], [3.614, 4.779, 5.799], [7.008, 1.477, 5.498], [4.553, 5.647, 11.176], [8.846, 6.849, 5.756], [1.623, 5.759, 14.824], [8.492, 3.199, 12.442], [8.65, 8.45, 7.907], [5.913, 5.393, 9.015], [3.578, 0.612, 9.697], [7.366, 1.26, 11.439], [9.568, 3.579, 11.271], [6.971, 2.632, 12.176], [5.95, 5.06, 10.619], [8.849, 7.498, 12.073], [6.08, 3.507, 11.116], [7.038, 2.917, 6.268], [7.853, 9.58, 10.145], [1.665, 5.462, 7.372], [4.78, 0.13, 10.707], [0.457, 6.065, 23.496], [9.452, 5.807, 16.029], [0.144, 9.344, 17.828], [8.097, 7.806, 21.487], [5.376, 0.811, 21.682], [8.558, 1.501, 15.318], [8.141, 2.555, 23.441], [8.911, 5.948, 19.689], [0.451, 2.565, 23.501], [7.71, 10.085, 15.659], [7.908, 7.974, 19.363], [10.492, 2.917, 18.114], [2.02, 3.144, 14.337], [0.45, 9.568, 23.502], [6.849, 4.306, 23.068], [5.576, 10.1, 18.258], [6.826, 9.637, 19.879], [6.536, 1.461, 18.739], [1.574, 2.453, 19.26], [9.355, 7.722, 17.938], [8.097, 4.304, 21.483], [8.141, 9.551, 23.447], [5.376, 4.311, 21.679], [1.599, 7.816, 23.073], [0.126, 0.813, 21.685], [3.145, 8.002, 18.889], [2.847, 7.822, 21.486], [1.716, 9.639, 19.175], [6.336, 2.612, 13.666], [8.097, 0.803, 21.489], [5.376, 7.814, 21.681], [9.114, 2.601, 19.834], [2.808, 0.843, 19.386], [0.124, 7.816, 21.686], [4.261, 2.562, 21.968], [6.847, 7.806, 23.072], [6.698, 5.666, 16.105], [1.526, 0.017, 16.585], [1.597, 0.816, 23.076], [8.146, 6.05, 23.442], [9.512, 2.56, 21.97], [6.104, 3.06, 16.461], [5.7, 2.559, 23.496], [2.892, 9.567, 23.446], [9.722, 9.633, 15.921], [4.178, 9.644, 19.82], [2.758, 4.306, 19.341], [5.482, 5.648, 17.644], [0.038, 0.977, 15.555], [7.572, 9.767, 17.614], [4.117, 8.994, 17.378], [8.24, 0.679, 19.364], [2.848, 4.314, 21.483], [2.897, 6.066, 23.437], [2.895, 2.569, 23.444], [9.514, 6.06, 21.97], [8.839, 4.053, 17.754], [6.3, 4.284, 18.955], [0.904, 4.857, 18.429], [9.51, 9.563, 21.973], [6.846, 0.806, 23.073], [6.24, 7.234, 18.585], [5.704, 6.06, 23.493], [4.264, 6.063, 21.964], [3.681, 6.117, 19.774], [0.126, 4.311, 21.684], [7.427, 8.333, 14.931], [1.44, 7.657, 17.68], [1.602, 4.313, 23.071], [4.26, 9.563, 21.971], [5.699, 9.559, 23.499], [2.847, 0.82, 21.489], [5.721, 0.278, 15.815], [8.044, 6.724, 15.288], [9.862, 0.949, 17.919], [4.097, 10.306, 13.391], [9.452, 9.526, 19.758], [5.269, 2.731, 18.228], [8.113, 5.565, 13.779], [2.66, 6.558, 12.632], [1.057, 1.521, 13.966], [8.019, 4.249, 19.546], [3.562, 2.207, 15.031], [2.252, 6.772, 16.276], [4.125, 1.09, 17.888], [3.46, 10.14, 15.489], [5.39, 2.024, 15.141], [9.841, 5.893, 17.85], [7.986, 3.826, 15.534], [3.716, 6.544, 17.256], [4.039, 2.628, 19.909], [0.598, 2.902, 16.161]]}, "structure_after_r2SCAN": {"cell_angstrom": [10.5, 10.5, 29.0], "elements": "O O Si O O Si O O O O Si Si O Si O O Si Si Si O Si O O O Si Si O O O O Si Si O O O O Si O O O O O Si O Si Si O Si O O O O Si O O O O O O O O Si O Si Si Si O O Si O O O O O Hf O O O O O O Hf Hf Hf Hf O Hf Hf O O O O O O O Hf O Hf O O O O O O Hf O Hf Hf O O Hf O Hf O O O O O Hf Hf Hf O O Hf O O O Hf O O O Hf Hf O O Hf O O O O Hf Hf O O O Ga O O O Ga O O O Ga O Ga O Y Ga Ga Y O O O", "tags": "10011100110111100111001010010100011010000001010000110001011001111111010121122121211112211111222221211221122211222122111111112222111221221211222211111111111111111111", "positions_angstrom": [[9.922, 5.263, 11.575], [4.109, 6.675, 7.627], [1.584, 4.051, 8.15], [9.361, 10.06, 12.218], [7.337, 5.841, 11.135], [2.047, 3.222, 10.919], [2.352, 7.379, 5.874], [8.678, 5.124, 7.767], [3.024, 2.088, 10.288], [8.838, 3.519, 9.861], [1.629, 8.667, 6.594], [8.588, 6.081, 12.102], [0.519, 8.069, 13.244], [1.892, 8.667, 9.773], [6.646, 9.981, 12.514], [1.655, 8.47, 8.221], [7.398, 9.168, 8.683], [3.862, 7.133, 11.41], [7.883, 10.362, 11.545], [2.548, 3.799, 12.346], [3.836, 0.393, 6.452], [2.869, 3.189, 7.682], [4.079, 4.433, 17.519], [0.127, 3.354, 7.986], [1.855, 7.31, 13.757], [7.943, 5.652, 6.403], [7.91, 9.407, 5.583], [0.543, 8.584, 10.664], [6.96, 10.434, 7.763], [2.967, 7.523, 10.134], [5.672, 6.67, 8.047], [6.789, 10.482, 6.142], [5.194, 10.15, 5.902], [2.454, 10.146, 10.002], [2.507, 8.318, 14.861], [5.534, 3.272, 6.808], [10.139, 8.62, 11.992], [0.074, 8.82, 6.106], [6.182, 8.06, 8.743], [6.534, 6.389, 6.716], [7.602, 4.289, 5.531], [2.514, 9.981, 6.2], [3.943, 3.288, 6.453], [4.858, 8.332, 11.758], [9.007, 8.393, 6.309], [5.051, 9.916, 12.068], [3.984, 0.674, 8.057], [2.973, 6.073, 6.621], [8.116, 2.613, 7.434], [3.692, 1.853, 5.698], [0.483, 2.761, 11.21], [1.854, 4.333, 9.74], [9.042, 3.619, 8.282], [3.614, 4.779, 5.799], [7.008, 1.477, 5.498], [4.683, 5.765, 11.244], [8.846, 6.849, 5.756], [1.79, 5.905, 14.701], [8.587, 3.357, 12.418], [8.65, 8.45, 7.907], [5.913, 5.393, 9.015], [3.632, 0.7, 9.686], [7.599, 1.414, 11.266], [9.672, 3.688, 11.237], [7.104, 2.727, 12.058], [6.014, 5.123, 10.604], [8.891, 7.633, 11.886], [6.156, 3.57, 11.039], [7.038, 2.917, 6.268], [7.854, 9.6, 10.136], [1.665, 5.462, 7.372], [4.887, 0.241, 10.633], [0.568, 6.44, 23.213], [9.684, 6.159, 15.79], [0.246, 9.675, 17.627], [8.208, 8.182, 21.204], [5.488, 1.186, 21.399], [8.656, 1.774, 15.086], [8.252, 2.93, 23.159], [9.038, 6.309, 19.423], [0.563, 2.94, 23.218], [7.828, 10.351, 15.403], [7.999, 8.352, 19.087], [10.606, 3.28, 17.86], [2.151, 3.427, 14.246], [0.561, 9.943, 23.22], [6.96, 4.681, 22.786], [5.686, 10.458, 17.972], [6.94, 10.016, 19.614], [6.641, 1.818, 18.468], [1.696, 2.819, 18.988], [9.433, 8.073, 17.667], [8.208, 4.679, 21.201], [8.252, 9.926, 23.165], [5.487, 4.686, 21.396], [1.71, 8.192, 22.79], [0.238, 1.188, 21.402], [3.256, 8.36, 18.683], [2.958, 8.197, 21.204], [1.825, 9.99, 18.961], [6.428, 2.676, 13.509], [8.208, 1.178, 21.206], [5.487, 8.189, 21.398], [9.227, 2.972, 19.563], [2.907, 1.193, 19.099], [0.236, 8.191, 21.404], [4.372, 2.937, 21.685], [6.959, 8.182, 22.789], [6.873, 5.983, 15.94], [1.62, 0.362, 16.431], [1.708, 1.191, 22.794], [8.257, 6.426, 23.159], [9.623, 2.935, 21.688], [6.226, 3.351, 16.226], [5.811, 2.934, 23.213], [3.004, 9.942, 23.164], [9.843, 9.94, 15.707], [4.295, 10.028, 19.559], [2.878, 4.661, 19.068], [5.592, 6.021, 17.416], [0.127, 1.284, 15.361], [7.704, 10.096, 17.371], [4.196, 9.334, 17.165], [8.339, 1.049, 19.083], [2.959, 4.689, 21.2], [3.009, 6.441, 23.154], [3.006, 2.944, 23.162], [9.625, 6.435, 21.687], [8.949, 4.407, 17.495], [6.405, 4.649, 18.702], [1.047, 5.22, 18.142], [9.621, 9.938, 21.691], [6.957, 1.181, 22.791], [6.326, 7.616, 18.344], [5.815, 6.435, 23.21], [4.376, 6.438, 21.682], [3.82, 6.458, 19.526], [0.237, 4.686, 21.402], [7.601, 8.59, 14.696], [1.518, 7.96, 17.554], [1.713, 4.688, 22.788], [4.371, 9.938, 21.689], [5.81, 9.934, 23.217], [2.958, 1.195, 21.207], [5.828, 0.501, 15.664], [8.224, 7.001, 15.094], [9.965, 1.322, 17.654], [4.132, 10.426, 13.252], [9.564, 9.895, 19.485], [5.373, 3.092, 17.971], [8.218, 5.754, 13.642], [2.806, 6.876, 12.58], [1.229, 1.78, 13.822], [8.13, 4.616, 19.264], [3.677, 2.446, 14.899], [2.27, 6.963, 16.188], [4.229, 1.45, 17.614], [3.488, 10.405, 15.32], [5.486, 2.234, 15.0], [9.966, 6.262, 17.614], [8.084, 4.081, 15.302], [3.824, 6.908, 17.045], [4.165, 2.992, 19.625], [0.685, 3.242, 15.916]]}, "run_times": ["melt and quench of 2 cells with the learned potential PET-MAD, 64 runs (164 atoms): 2,656 to 9,174 s each on 4 vCPUs (AMD EPYC, Intel Xeon).", "r²SCAN relaxation, 128 runs (164 atoms): 116 to 869 s each on 16 vCPUs (AMD EPYC, Intel Xeon).", "HSE06 single point, 4 runs (164 atoms): 796 to 1,583 s each on 16 vCPUs (Intel Xeon)."]}